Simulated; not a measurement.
{"formula": "Eu2Ta2O7Cl2", "space_group": "C2/m", "property": "magnetic ground state among collinear orders", "method": {"name": "r²SCAN", "program": "dft", "known_error": "On compounds whose moments are Eu's in our tests, it told rightly whether a magnet has a net moment or is an antiferromagnet in 40 of 65, gave a net moment to 25 of the 51 antiferromagnets, and gave moments to all 6 that have no magnetic order. Its competing phases and elements may have used any of our builds. Put on one zero, their energies agreed within 0.13 meV per atom in nine of ten, but about one magnetic run in fifty ended in another state."}, "notes": ["The moments are spins alone, and a site's is that within a sphere whose radius is about 0.4 of its atom's shortest bond.", "A label such as O3 counts that element's sites, in the structure's order.", "The values with spin–orbit coupling rest on a further run, with no atom moved and the spins started along c. All the others leave it out.", "r²SCAN puts Eu's filled 4f levels too high, which narrows the gap of a compound of divalent Eu or closes it, and its volume can be 5% too small. It also binds trivalent Eu too weakly, by about 0.6 eV for each Eu atom beyond its usual error, in our test against measurement.", "Beside the open 4f shell of trivalent Ce, Eu or Yb, the gap in r²SCAN usually opens at the 4f levels, and was 4 to 8 times too narrow in our tests on five oxides."], "caution": "Some of these results are doubtful; see the notes after them.", "structure": {"cell": {"a": 15.417, "b": 3.9, "c": 6.853, "beta": 114.01}, "sites": [["Eu", "4i", 0.3051, 0, 0.3372], ["Ta", "4i", 0.0344, 0, 0.3007], ["O", "2a", 0, 0, 0], ["O", "4i", 0.0808, 0, 0.6558], ["O", "4i", 0.1765, 0, 0.4371], ["O", "4i", 0.4511, 0, 0.6583], ["Cl", "4i", 0.3208, 0, 0.9336]], "relaxed_in": "r²SCAN", "starting_structure": "a calculated one, made by putting other elements into a structure from the Materials Project or the Crystallography Open Database and relaxing it with the learned potential PET-OMat"}, "values": {"magnetic_order": "ferromagnetic", "kind_of_order_is_decided_in_this_method": false, "net_moment_μB_per_formula_unit": 12.0, "magnetisation_T": 0.74, "site_moments_μB": {"Eu": 6.0, "O3": -0.09, "Cl": -0.04}, "with_spin_orbit": {"sizes_of_spin_moments_μB": {"Eu": 5.97}, "net_spin_moment_μB_per_formula_unit": 11.95}, "without_it_on_the_same_k_points": {"sizes_of_spin_moments_μB": {"Eu": 6.0}, "net_spin_moment_μB_per_formula_unit": 12.0}, "list_of_orders": [{"order": "parallel spins", "energy_meV_per_magnetic_atom": 0}, {"order": "spins opposed in none of the Eu–Eu pairs at 3.84 Å, none at 4.65 Å and all at 5.49 Å", "energy_meV_per_magnetic_atom": 0.7}, {"order": "spins opposed in none of the Eu–Eu pairs at 3.84 Å, all at 4.65 Å and none at 5.49 Å", "energy_meV_per_magnetic_atom": 0.9}, {"order": "spins opposed in none of the Eu–Eu pairs at 3.84 Å, all at 4.65 Å and all at 5.49 Å", "energy_meV_per_magnetic_atom": 1.5}, {"order": "spins opposed in all of the Eu–Eu pairs at 3.84 Å, none at 4.65 Å and none at 5.49 Å", "energy_meV_per_magnetic_atom": 2.4}]}, "ground_state": {"method": "r²SCAN", "program": "dft", "energy_above_hull_meV_per_atom": 5}, "notes_on_the_results": {"notes": ["By their coarse meshes of k-points, the list's energies can be several meV off.", "Its Eu has a moment of about 6 μB, which marks it as trivalent, or nearly so. The real trivalent ion has no moment in its ground state, since its orbital moment, which is left out here, cancels its spin. r²SCAN also puts its one empty majority-spin 4f level at or just above the Fermi level, which closes any real gap or makes it far too narrow.", "The magnetic order is undecided, since the lowest states are too close to rank with confidence. One of them has opposed spins and no net moment, and the values are for another.", "This is the lowest state found from 13 collinear starts. The list's distances and energies, per Eu, are from rougher runs with fewer k-points, on the structure relaxed from parallel spins. With the full k-points, and relaxed only where that promised a gain, the best other state lies 0.7 meV per Eu higher. The gap depends on the order: in r²SCAN and on the same k-points, another state, with opposed spins and no net moment, has a gap that is 0.06 eV wider. In the rougher runs, an opposed order at +3.1 meV per Eu has a gap in r²SCAN that is 0.14 eV wider than parallel spins'. The list leaves out further states, from +2.5 up."]}}